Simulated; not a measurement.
{"step": "CH2CCH* → CHCCH* + H*", "face": "Mo(111)", "about": "Part of a network of reactions for the thermal atomic layer deposition of Mo on itself. The slab was cut from the crystal at rev-vdW-DF2's lattice (a = 3.149 Å), and is 9.7 Å thick, with its lowest 50% of atoms held. In rev-vdW-DF2 its surface energy is 8% above that of the lowest face that was tried, (110). In rev-vdW-DF2's tests of this slab with Cl, CO and an adatom, a finer k-mesh than the energies' moved an energy of adsorption by up to 0.03 eV (1.5%), a wider cell (where the site was the same) by 0.010 eV (0.6%), and more held layers by 0.06 eV (3.7%), where the percentages are of those energies' mean size.", "method": "Plane-wave PAW DFT in our DFT code. rev-vdW-DF2 made the structures and vibrations, from starts that learned potentials proposed, and r²SCAN+rVV10, optB88-vdW and RPBE are single points on those structures. optB88-vdW is close kin to rev-vdW-DF2, so their agreement shows little, and RPBE has no dispersion, so it binds large fragments too weakly. A star marks what is adsorbed. Each fragment is alone in its cell on a clean face, where a film that grows is crowded and rough. Energies are electronic, with no zero-point energy unless they say so. The slab is Mo84, with its lowest 42 atoms held, in a cell of 1.20 nm² by 25 Å, with a dipole correction. Its k-mesh is 2×2 shifted for structures and 3×3 shifted for energies, which are extrapolated from a Gaussian smearing of 0.2 eV. Each energy had a search for lower electronic states. rev-vdW-DF2's also tested for a magnet, and the other methods have spin only where it found one. Wavenumbers are with the slab held still, so by the reduced mass the stretch of a bond to one of its atoms is too low, by up to about half where that atom is much the lighter. Reactants and products are each at their lowest found, and apart, from runs that aren't among those timed here. Atoms count as bonded within 1.22 times the sum of their covalent radii plus 0.1 Å, and hollows of different stacking aren't told apart.", "search": "The learned potential PET-MAD began 18 scans and 40 guesses with the bonds half made, and refined the lowest, which it also tried at 24 other places. Another learned potential climbed from 32 copies of the lowest tops. DFT tried 3 of the lowest paths, and a lower one may exist. Moves between sites and conformers are taken to be faster than the step. One calculator jumped between all these structures, which is the likely cause of any warning on its trajectory's energy.", "known_errors": ["Against 15 barriers of small molecules on Ru, Rh, Ir and NiAl, derived from measurements (three are those of functionals that match molecular beams, one of them RPBE), the mean absolute error was 0.41 eV (46% of the mean size) in rev-vdW-DF2, 0.50 (55%) in r²SCAN+rVV10, 0.35 (39%) in optB88-vdW and 0.16 (18%) in RPBE. On average rev-vdW-DF2 put the 7 from the gas 0.56 eV (77%) too low, the 5 splittings on the surface 0.29 eV (31%) too low and the 3 recombinations 0.28 eV (22%) too high. In rev-vdW-DF2, 29 differences between them of over 0.2 eV (0.87 on average) were 58% off, and 86% had the right sign. So rev-vdW-DF2 missed our pass mark (0.2 eV and 25%, with differences under 50% off and 85% right in sign). RPBE met it. Trends between faces are barely tested. No measured case had a halogen, a precursor or a large ligand, or was on Mo or a silicide.", "A random 162 steps were searched again on PET-MAD alone, about three times as hard and from another seed. In rev-vdW-DF2 its top was over 0.1 eV lower (about 14% of a typical barrier) in 24, and that much higher in 11. Only 10 of the lower ones were converged saddles that lead to the products, and those were at most 0.5 eV lower.", "As a test of the program alone, VASP made r²SCAN+rVV10 single points on the same structures for 1099 steps of smaller fragments without spin. Its barriers differed from our DFT code's by a mean 0.004 eV (0.6% of their mean size), and by at most 0.03."], "outcome": "The top is a saddle that was converged on DFT's forces, with a negative curvature along its mode. DFT relaxations from its two sides gave the structures before and after it. Those could stop at 0.05 eV/Å, so either may be a shelf and no true minimum.", "top_above_the_reactants_eV": {"rev-vdW-DF2": 0.66, "r²SCAN+rVV10": 0.67, "optB88-vdW": 0.72, "RPBE": 0.74, "range": "0.08 eV, 11% of their mean size (0.06 eV without RPBE)"}, "reaction_energy_eV": {"rev-vdW-DF2": -0.1, "r²SCAN+rVV10": -0.13, "optB88-vdW": -0.11, "RPBE": -0.1, "range": "0.03 eV, 27% of their mean size (0.03 eV without RPBE)", "signs": "agree"}, "rates": {"about": "By transition-state theory, at kT/h over the highest in free energy of the top and the two sides, with no tunnelling, diffusion or count of equivalent paths. Where two fragments meet, a constant is per site, and is to be multiplied by both coverages. The adsorbate's atoms vibrate harmonically on a rigid slab, with imaginary modes and those under 50 cm⁻¹ raised to that, which understates the entropy of what is loosely bound.", "°C": [200, 300, 400], "forward": {"rev-vdW-DF2_zero_point_change_to_the_top_eV": -0.14, "rev-vdW-DF2_prefactor_over_the_top_at_300_°C_per_s": "7.6e+12", "log10_rate_constant_per_s": {"rev-vdW-DF2": [7.3, 8.3, 9.0], "r²SCAN+rVV10": [7.2, 8.3, 9.0], "optB88-vdW": [6.6, 7.8, 8.6], "RPBE": [6.5, 7.7, 8.5], "range": [0.8, 0.6, 0.5], "range_without_RPBE": [0.7, 0.5, 0.4]}}, "backward": {"rev-vdW-DF2_zero_point_change_to_the_top_eV": -0.04, "rev-vdW-DF2_prefactor_over_the_top_at_300_°C_per_s": "6.9e+12", "log10_rate_constant_per_s": {"rev-vdW-DF2": [5.1, 6.5, 7.5], "r²SCAN+rVV10": [4.7, 6.1, 7.2], "optB88-vdW": [4.3, 5.8, 6.9], "RPBE": [4.3, 5.8, 6.9], "range": [0.8, 0.7, 0.6], "range_without_RPBE": [0.8, 0.7, 0.6]}}}, "in_rev-vdW-DF2": {"apart": {"CH2CCH*": "C to 4 Mo (×2); C to 1 Mo", "CHCCH*": "C to 3 Mo (×2); C to 4 Mo", "H*": "H to 2 Mo"}, "along_the_path": {"before": {"eV_against_the_top_on_the_structures_mesh": -0.65, "parting_C4–H6_Å": 1.1, "bonded": "C to 4 Mo (×2); C to 1 Mo"}, "top": {"eV_against_the_top_on_the_structures_mesh": 0.0, "parting_C4–H6_Å": 1.54, "bonded": "C to 4 Mo (×2); C to 2 Mo; H to 1 Mo"}, "after": {"eV_against_the_top_on_the_structures_mesh": -0.37, "parting_C4–H6_Å": 2.5, "bonded": "C to 4 Mo (×2); C to 2 Mo; H to 2 Mo"}}, "at_the_top": {"bonds_to_the_slab_Å": {"C1–Mo(s)": [2.23, 2.31, 2.33, 2.44], "C3–Mo(s)": [2.19, 2.24, 2.29, 2.55], "C4–Mo(s)": [2.14, 2.33], "H6–Mo(s)": [1.83]}, "own_bonds_Å": {"C1–H2": 1.13, "C1–C3": 1.45, "C3–C4": 1.43, "C4–H5": 1.1}, "bader_charge_e": -1.75, "bader_charges_e": {"C1": -0.64, "H2": 0.0, "C3": -0.6, "C4": -0.39, "H5": 0.06, "H6": -0.18}, "work_function_eV": {"clean": 4.27, "with_it": 4.08}, "d_band_centre_of_the_bonded_atoms_when_clean_eV": -0.16, "largest_move_of_a_slab_atom_Å": 0.15, "wavenumbers_cm-1": "918i 259 280 297 362 402 472 528 571 675 815 877 989 1053 1271 1612 2671 3012", "structure_Å": "C1 0.00 0.00 0.72; H2 0.08 0.64 1.64; C3 1.06 -1.00 0.64; C4 2.15 -1.52 1.40; H5 2.07 -1.72 2.47; H6 2.28 -3.03 1.10; Mo(s) 0.97 -0.08 -1.40; Mo(s) -1.70 0.40 -0.68; Mo(s) -0.90 -2.02 0.05; Mo(s) 0.10 2.34 0.03; Mo(s) 1.78 -2.64 -0.61; Mo(s) 3.49 -0.52 0.07"}}, "run_times": ["a search for a fragment's poses with the learned potential PET-MAD (90 atoms): 400 s on 16 vCPUs (AMD EPYC).", "a search for a step's saddles with the learned potential PET-MAD (90 atoms): 648 s on 16 vCPUs (Intel Xeon).", "rev-vdW-DF2 search for a saddle and its ends in our DFT code, with the learned potential PET-MAD choosing the steps (90 atoms): 1,045 s on 16 vCPUs (AMD EPYC).", "rev-vdW-DF2 relaxation of a slab in our DFT code (84 atoms): 71 s on 16 vCPUs (Intel Xeon).", "rev-vdW-DF2 single point on a slab in our DFT code, with a search for lower electronic states, 3 runs (84 to 90 atoms): 55 to 929 s each on 16 vCPUs (AMD EPYC, Intel Xeon).", "r²SCAN+rVV10 single point on a slab in our DFT code, with a search for lower electronic states, 2 runs (84 to 90 atoms): 183 to 249 s each on 16 vCPUs (AMD EPYC).", "optB88-vdW single point on a slab in our DFT code, with a search for lower electronic states, 2 runs (84 to 90 atoms): 81 to 129 s each on 16 vCPUs (Intel Xeon).", "RPBE single point on a slab in our DFT code, with a search for lower electronic states, 2 runs (84 to 90 atoms): 92 to 168 s each on 16 vCPUs (AMD EPYC, Intel Xeon).", "searches for saddles and their ends with a learned potential, and not DFT (90 atoms): 13 s on one shared H100.", "rev-vdW-DF2 force constants of an adsorbate by finite differences in our DFT code (90 atoms): 924 s on 16 vCPUs (AMD EPYC)."]}